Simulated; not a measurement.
{"formula": "Ca4PtAu", "space_group": "P4/mmm", "property": "electric field gradients and quadrupole couplings", "method": {"name": "r²SCAN", "program": "dft", "known_error": "These runs use's own PAW data, which differ from the ground state's."}, "notes": ["The gradients are for atoms at rest. Vzz is the tensor's principal value of largest size. A coupling is the size of eQVzz/h, for the isotope's tabulated quadrupole moment Q (Stone, IAEA, INDC(NDS)-0833, 2021).", "Spin–orbit coupling is left out, which can move the gradients at and beside Pt and Au. In our tests it moved some heavy elements' by next to nothing, and Bi's in Bi₂Se₃ by over half.", "We haven't compared a gradient at Pt with measurement, so the known error doesn't cover it."], "caution": "Some of these results are doubtful; see the notes after them.", "values": {"sites": {"Ca": {"Vzz_1e21_V_per_m2": -0.25, "asymmetry": 0.96, "isotope": "43Ca", "quadrupole_coupling_size_MHz": 0.251, "highest_NQR_line_MHz": 0.048}, "Pt": {"Vzz_1e21_V_per_m2": 1.02, "asymmetry": 0.0}, "Au": {"Vzz_1e21_V_per_m2": -3.11, "asymmetry": 0.0, "Vzz_axis": "along c", "isotope": "197Au", "quadrupole_coupling_size_MHz": 41.1, "highest_NQR_line_MHz": 20.5}}}, "structure": {"cell": {"a": 4.984, "c": 7.089}, "sites": [["Ca", "4i", 0, 0.5, 0.2423], ["Pt", "1a", 0, 0, 0], ["Au", "1d", 0.5, 0.5, 0.5]], "relaxed_in": "r²SCAN", "starting_structure": "a calculated one from the Alexandria database"}, "ground_state": {"method": "r²SCAN", "program": "dft", "energy_above_hull_meV_per_atom": 46, "magnetic_order": "none"}, "notes_on_the_results": {"notes": ["By Löwdin's projections in the DFT code, Au's d orbitals hold 9.69 electrons, and dxy + dx²−y² − (dxz + dyz)/2 − dz² is +0.01, with z along the axis of Vzz. These counts move charge from anions to cations, so they compare only between sites with like neighbours, and to about 0.03 electron. A positive imbalance makes Vzz more positive, but uneven p orbitals, which aren't counted, often outweigh it.", "The gradient at Pt is what is left of large parts that cancel.", "The gradient at Au is less sure than the known error says. Those of linear gold(I) were 11 to 38% too small, and those of square-planar gold(III) up to 1.9 mm/s off, most of all where the measured one is near zero.", "At Ca and Pt, a coarser mesh of k-points may change the gradient by up to a quarter, or by 0.04 × 10²¹ V/m² where it is small.", "Where the asymmetry is near 1, Vzz's sign and axis say little."]}, "run_times": {"this_property": ["r²SCAN single point with electric field gradients (6 atoms, 2,268 k-points): 66 s on 4 vCPUs (Intel Xeon).", "r²SCAN single point with electric field gradients on a coarser k-mesh as a check (6 atoms, 1,134 k-points): 44 s on 4 vCPUs (Intel Xeon).", "r²SCAN single point (6 atoms, 490 k-points): 15 s on 4 vCPUs (AMD EPYC).", "Together these used 8.3 vCPU-minutes."]}}